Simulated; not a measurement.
{"formula": "Mg2Pd8Sn", "space_group": "C2/m", "property": "Mössbauer parameters", "of": {"nucleus": "119Sn"}, "method": {"name": "r²SCAN", "program": "dft", "known_error": "In our tests its isomer shifts missed 27 measured ones by 0.12 mm/s on average, and its splittings were typically a quarter off, and too large for tin(II)."}, "notes": ["The parameters are for atoms at rest. Velocities are for the γ ray of 23.87 keV. The splitting has the sign of eQVzz, for the excited level's tabulated quadrupole moment Q of −132 mb (Stone, IAEA, INDC(NDS)-0833, 2021).", "The isomer shift is against CaSnO₃ or SnO₂, from the density at the nucleus by a straight line that is fitted to the measured shifts of 27 sites. How well it ranks similar crystals hasn't been tested.", "Spin–orbit coupling is left out, which can move the gradients at and beside Sn. In our tests it moved some heavy elements' by next to nothing, and Bi's in Bi₂Se₃ by over half."], "structure": {"cell": {"a": 14.115, "b": 4.081, "c": 6.163, "beta": 105.18}, "sites": [["Mg", "4i", 0.2788, 0, 0.3472], ["Pd", "4i", 0.095, 0, 0.458], ["Pd", "4i", 0.1785, 0, 0.9144], ["Pd", "4i", 0.3545, 0, 0.8038], ["Pd", "4i", 0.4587, 0, 0.2716], ["Sn", "2a", 0, 0, 0]], "relaxed_in": "r²SCAN", "starting_structure": "a calculated one from the Alexandria database"}, "values": {"sites": {"Sn": {"isomer_shift_mm_per_s": 1.5, "quadrupole_splitting_mm_per_s": 0.55, "Vzz_1e21_V_per_m2": -6.16, "asymmetry": 0.67, "Vzz_axis": "at 28° to its shortest bond (to Pd)"}}}, "ground_state": {"method": "r²SCAN", "program": "dft", "energy_above_hull_meV_per_atom": 21, "magnetic_order": "none"}, "notes_on_the_results": {"notes": ["By Löwdin's projections, Sn's valence shell holds 1.35 s and 2.64 p electrons, of which the p orbital along the axis of Vzz holds 0.91 electrons, and the two across it 0.86 each on average. These counts move charge from anions to cations, so they compare only between sites with like neighbours, and to about 0.03 electron. In our tests an imbalance of under 0.2 electron followed the gradient poorly. In a few test crystals an s electron was worth about +3.6 mm/s of shift, and a p electron −0.4."]}, "run_times": {"this_property": ["r²SCAN single point with electric field gradients, 2 runs (11 atoms): 16 s (576 k-points) and 27 s (1,280 k-points) on 16 vCPUs (AMD EPYC).", "r²SCAN single point (11 atoms, 576 k-points): 25 s on 16 vCPUs (AMD EPYC).", "Together these used 18 vCPU-minutes."]}}